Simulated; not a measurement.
{"formula": "BaAu2ZnSn", "space_group": "I-4m2", "property": "Bader charges", "method": {"name": "r²SCAN, with Bader's analysis of the density", "program": "our DFT code", "known_error": "In our tests on over 100 crystals, our DFT code's and VASP's mean charges of an element differed by 0.01 e in the median, and by about 0.3 e at most, in perchlorates, where our DFT code's match a calculation with all the electrons."}, "notes": ["A Bader charge is not an oxidation state: in a salt it's usually smaller, and in an alloy it also counts how the atoms share the space.", "Our own script averages the atoms' charges, and gives any maximum of the density on a bond between two like atoms of a non-metal or metalloid to those atoms.", "Electrons between the atoms, as in an electride, count as an atom's unless the density has a maximum there.", "The values leave out spin–orbit coupling."], "structure": {"cell": {"a": 4.654, "c": 11.39}, "sites": [["Ba", "2a", 0, 0, 0], ["Au", "4e", 0, 0, 0.3751], ["Zn", "2c", 0, 0.5, 0.25], ["Sn", "2d", 0, 0.5, 0.75]], "relaxed_in": "r²SCAN", "starting_structure": "a calculated one from the Alexandria database"}, "values": {"mean_charges_e": {"Ba": 1.34, "Au": -1.0, "Zn": 0.31, "Sn": 0.33}, "mean_basin_volumes_Å3": {"Ba": 26.7, "Au": 28.2, "Zn": 17.0, "Sn": 23.2}}, "ground_state": {"method": "r²SCAN", "program": "our DFT code", "energy_above_hull_meV_per_atom": 44, "magnetic_order": "none"}, "run_times": {"this_property": ["Our DFT code, r²SCAN single point with Bader charges (5 atoms, 864 k-points): 29 s on 4 vCPUs (AMD EPYC)."]}}